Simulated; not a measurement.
{"formula": "Ba2Pd6SiB", "space_group": "R-3m", "property": "Bader charges", "method": {"name": "r²SCAN, with Bader's analysis of the density", "program": "our DFT code", "known_error": "In our tests on over 100 crystals, our DFT code's and VASP's mean charges of an element differed by 0.01 e in the median, and by about 0.3 e at most, in perchlorates, where our DFT code's match a calculation with all the electrons."}, "notes": ["A Bader charge is not an oxidation state: in a salt it's usually smaller, and in an alloy it also counts how the atoms share the space.", "Our own script averages the atoms' charges, and gives any maximum of the density on a bond between two like atoms of a non-metal or metalloid to those atoms.", "Electrons between the atoms, as in an electride, count as an atom's unless the density has a maximum there."], "values": {"mean_charges_e": {"Ba": 1.28, "Pd": -0.46, "Si": 0.21, "B": -0.03}, "mean_basin_volumes_Å3": {"Ba": 23.7, "Pd": 20.0, "Si": 15.8, "B": 7.9}}, "structure": {"cell": {"a": 6.077, "c": 17.904}, "sites": [["Ba", "6c", 0, 0, 0.2804], ["Pd", "18h", 0.153, 0.847, 0.1083], ["Si", "3a", 0, 0, 0], ["B", "3b", 0, 0, 0.5]], "relaxed_in": "r²SCAN", "starting_structure": "a calculated one from the Alexandria database"}, "ground_state": {"method": "r²SCAN", "program": "our DFT code", "energy_above_hull_meV_per_atom": 50, "magnetic_order": "none"}, "run_times": {"this_property": ["Our DFT code, r²SCAN single point with Bader charges (10 atoms, 448 k-points): 43 s on 4 vCPUs (AMD EPYC)."]}}